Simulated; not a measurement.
{"material": "amorphous Sb₂₉S₃₈Se₃₃", "nominal_atomic_percent": {"S": 38.0, "Sb": 29.0, "Se": 33.0}, "how_its_cells_were_made": "A learned potential (a NEP) made 4 melts of about 100 atoms. Molecular dynamics on the forces of r²SCAN+rVV10, by our DFT code at Γ and a low cutoff, cooled them from 1200 to 300 K at 14 K/ps, under 0.3 GPa. The same functional and build, without spin, then relaxed each glass's atoms and volume at 0 K. The load was chosen to bring six trial glasses near their measured densities when a learned potential cooled them. So fast a quench leaves more disorder than a real glass has, and keeps some of its melt's bonds. The composition may really crystallise or unmix.", "cell": "Number 1 of 4. One cell's values scatter about the glass's.", "atoms_in_the_cell": {"S": 37, "Sb": 28, "Se": 32}, "structure": {"method": "A quench on DFT's forces, last relaxed in r²SCAN+rVV10 by our DFT code.", "cubic_cell_side_angstrom": 14.242, "positions_angstrom": {"S": [[8.73, 11.65, 3.92], [10.63, 14.12, 5.28], [8.3, 1.61, 8.27], [3.64, 11.9, 11.32], [8.13, 10.56, 10.97], [4.91, 11.8, 1.13], [7.74, 7.23, 10.87], [11.76, 0.99, 8.72], [13.61, 13.26, 10.84], [9.14, 7.39, 7.67], [2.64, 8.54, 11.39], [7.46, 3.13, 5.24], [10.87, 4.62, 9.5], [1.39, 3.84, 11.58], [12.32, 10.33, 12.45], [7.79, 0.64, 3.09], [7.44, 5.16, 4.94], [4.88, 2.31, 13.09], [4.24, 5.22, 3.6], [6.59, 3.52, 1.6], [0.41, 1.11, 13.44], [3.14, 12.14, 7.61], [5.31, 3.95, 8.3], [13.02, 7.97, 0.51], [10.52, 6.32, 2.49], [13.46, 1.61, 5.86], [9.12, 8.74, 11.04], [5.24, 5.82, 7.37], [2.97, 10.64, 6.25], [3.46, 13.38, 12.73], [7.82, 11.09, 9.0], [4.94, 5.91, 12.9], [11.65, 4.61, 2.28], [1.57, 6.19, 14.1], [2.11, 3.07, 1.53], [8.52, 1.31, 13.8], [2.22, 4.15, 9.72]], "Sb": [[4.15, 6.97, 9.29], [11.38, 12.38, 11.51], [3.29, 1.34, 11.48], [0.31, 3.32, 4.48], [14.0, 8.92, 2.57], [9.92, 12.92, 2.01], [6.86, 10.36, 1.51], [3.34, 11.07, 2.92], [7.75, 4.0, 8.54], [11.56, 7.97, 8.09], [2.91, 14.09, 6.09], [0.52, 2.99, 8.27], [1.49, 10.69, 11.79], [7.13, 6.91, 13.28], [10.21, 6.49, 4.98], [8.92, 1.36, 10.7], [3.45, 7.81, 13.65], [8.82, 3.53, 0.54], [6.47, 5.71, 2.7], [6.14, 0.33, 13.65], [5.36, 0.9, 3.16], [8.18, 13.63, 5.22], [0.39, 6.08, 11.98], [8.44, 9.44, 6.46], [13.42, 13.4, 8.38], [3.14, 7.09, 2.47], [11.06, 1.92, 6.54], [11.09, 9.5, 0.2]], "Se": [[0.97, 6.93, 3.8], [2.22, 7.37, 7.56], [6.74, 13.88, 11.04], [12.08, 8.3, 5.59], [0.45, 10.44, 9.35], [1.71, 9.87, 1.11], [8.41, 8.16, 4.15], [7.77, 3.58, 11.14], [4.66, 8.92, 3.61], [8.48, 11.89, 0.1], [12.24, 5.39, 7.92], [9.39, 12.58, 8.44], [12.27, 5.2, 12.84], [1.85, 1.6, 3.2], [0.89, 13.01, 4.77], [0.44, 8.13, 8.85], [11.32, 11.26, 8.69], [12.03, 3.63, 11.1], [5.22, 9.34, 8.93], [4.96, 13.01, 4.63], [5.4, 2.36, 5.41], [13.74, 13.67, 0.29], [5.13, 0.68, 9.71], [0.84, 10.78, 5.64], [6.23, 9.31, 13.41], [2.01, 3.86, 6.34], [0.23, 2.94, 0.41], [5.83, 9.11, 6.66], [1.54, 0.62, 8.69], [11.53, 13.95, 13.76], [11.82, 11.1, 2.08], [10.26, 2.89, 2.63]]}}, "density": {"method": "The volume that r²SCAN+rVV10 gave in our DFT code, after its own quench.", "known_error": "It wasn't checked against measurements of glasses with Sb or Te.", "g_per_cm3": 4.09}, "thermal_conductivity": {"method": "Calculated by the harmonic theory of Allen and Feldman, in r²SCAN+rVV10 without spin, by our plane-wave PAW DFT code. That relaxed the cell's atoms again at its volume, to 0.003 eV/Å, and found its force constants by perturbation theory, at 300 eV and Γ. They were interpolated to 4×4×4 wavevectors, with the long-ranged forces of the Born charges. A mode's diffusivity sums its couplings to the others by the heat flux, and we gave that sum's delta function a Gaussian's standard deviation of 0.42 meV, which is four spacings of the lower half of the modes. The modes have Bose–Einstein statistics, and the structure is frozen at every temperature. Anharmonicity, the long free paths of sound waves, any electrons' heat and a film's interfaces are left out.", "known_error": "It usually reads low, and it failed its check on changes. For about 35 chalcogenide glasses and films at room temperature, it gave a median of about 0.75 of the measured value, and 0.6 to 1.15 for eight in ten. Most bulk selenides read about 0.7, as did Ge₂Sb₂Te₅, the best-measured film, while one laboratory's films and two Te-rich glasses mostly read high. It followed the changes among bulk Ge–Ga–Se glasses, but among like tellurides it did worse than assuming none. Other temperatures are unchecked, and many such glasses soften or crystallise below 600 K. Those checks were on cells that learned potentials had cooled, and none has tested cells that DFT cooled.", "cautions": ["Some of these results are doubtful; see the notes after them."], "at_300_k_w_per_m_k": 0.15, "along_x_y_and_z_at_300_k_w_per_m_k": [0.16, 0.145, 0.147], "by_temperature_w_per_m_k": {"100 K": 0.134, "150 K": 0.143, "200 K": 0.147, "250 K": 0.149, "300 K": 0.15, "400 K": 0.152, "500 K": 0.153, "600 K": 0.153}, "notes_on_the_results": {"cautions": ["In this cell, some interpolated modes away from Γ are imaginary, and are left out."]}}, "dielectric_response": {"method": "Perturbation theory in r²SCAN+rVV10 by our DFT code, on one shifted k-point, with the ions' part from the harmonic modes at Γ. One soft mode can dominate that part in a cell.", "known_error": "These weren't checked against measurements, and defect levels in a quenched cell's gap can inflate them. In 99 chalcogenide cells the electronic constant was a median 6% above that of a method in VASP, and the static one 9%.", "electronic_dielectric_constant": 7.74, "static_dielectric_constant": 14.5, "mean_born_charges_e": {"S": -1.21, "Sb": 2.89, "Se": -1.13}}, "run_times": ["r²SCAN+rVV10 relaxation, perturbation theory with a field and Allen–Feldman sums in our DFT code (97 atoms): 2,036 s on 16 vCPUs (Intel Xeon)."]}